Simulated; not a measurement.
{"formula": "BaGa2O4", "space_group": "P6_3", "property": "Bader charges", "method": {"name": "r²SCAN, with Bader's analysis of the density", "program": "our DFT code", "known_error": "In our tests on over 100 crystals, our DFT code's and VASP's mean charges of an element differed by 0.01 e in the median, and by about 0.3 e at most, in perchlorates, where our DFT code's match a calculation with all the electrons."}, "notes": ["Sites are numbered by element in the order of the structure's list, and are given only where an element's atoms differ by 0.05 e or more.", "A Bader charge is not an oxidation state: in a salt it's usually smaller, and in an alloy it also counts how the atoms share the space.", "Our own script averages the atoms' charges, and gives any maximum of the density on a bond between two like atoms of a non-metal or metalloid to those atoms.", "The remaining notes are on the crystal's structure and ground state.", "The gap in r²SCAN is typically 20 to 30% too narrow, by our tests."], "structure": {"cell": {"a": 10.719, "c": 8.836}, "sites": [["Ba", "2a", 0, 0, 0], ["Ba", "6c", 0.018, 0.5078, 0.4805], ["Ga", "2b", "1/3", "2/3", 0.283], ["Ga", "2b", "1/3", "2/3", 0.7056], ["Ga", "6c", 0.1493, 0.8258, 0.7879], ["Ga", "6c", 0.152, 0.8228, 0.1726], ["O", "2b", "1/3", "2/3", 0.4947], ["O", "6c", 0.0014, 0.6851, 0.6728], ["O", "6c", 0.0072, 0.8327, 0.271], ["O", "6c", 0.0763, 0.7721, 0.9804], ["O", "6c", 0.1696, 0.6672, 0.2295], ["O", "6c", 0.1746, 0.4955, 0.7631]], "relaxed_in": "r²SCAN", "starting_structure": "a calculated one from the Materials Project"}, "values": {"mean_charges_e": {"Ba": 1.64, "Ga": 1.91, "O": -1.37}, "charges_of_unlike_sites_e": {"O1": -1.41, "O2": -1.36, "O3": -1.35, "O4": -1.38, "O5": -1.36, "O6": -1.36}, "mean_basin_volumes_Å3": {"Ba": 25.3, "Ga": 9.1, "O": 16.5}}, "ground_state": {"method": "r²SCAN", "program": "our DFT code", "energy_above_hull_meV_per_atom": 6, "magnetic_order": "none"}, "notes_on_the_results": {"notes": ["The remaining notes are on the crystal's structure and ground state.", "The crystal lies 6 meV per atom above another structure of this formula, one built by analogy with a form of BaFe₂O₄, in space group Cmc2_1."]}, "run_times": {"this_property": ["Our DFT code, r²SCAN single point with Bader charges (56 atoms, 80 k-points): 59 s on 16 vCPUs (AMD EPYC)."]}}